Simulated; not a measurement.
{"formula": "AgI4", "space_group": "P1", "property": "electric field gradients and quadrupole couplings", "method": {"name": "r²SCAN+rVV10", "program": "dft", "known_error": "In our tests on 74 crystals, 83 quadrupole couplings of various elements lay typically 10% from the measured ones, and within 25% four times in five, though small ones can be far off."}, "notes": ["The gradients are for atoms at rest. Vzz is the tensor's principal value of largest size. A coupling is the size of eQVzz/h, for the isotope's tabulated quadrupole moment Q (Stone, IAEA, INDC(NDS)-0833, 2021). A site's number counts its element's sites in the structure's order.", "Spin–orbit coupling is left out, which can move the gradients at and beside I. In our tests it moved some heavy elements' by next to nothing, and Bi's in Bi₂Se₃ by over half.", "The remaining notes are on the crystal's structure and ground state.", "r²SCAN+rVV10 puts Cu's and Ag's filled d levels too high, so such a compound's gap is typically 1 to 2 eV too narrow, and can close.", "With spin–orbit coupling a gap in r²SCAN+rVV10 is usually too narrow, so it needn't be nearer the real one than the gap without."], "caution": "The crystal's structure or ground state is in some doubt; see the notes after the results.", "values": {"sites": {"Ag1": {"Vzz_1e21_V_per_m2": 4.53, "asymmetry": 0.6}, "Ag2": {"Vzz_1e21_V_per_m2": 7.51, "asymmetry": 0.25}, "I1": {"Vzz_1e21_V_per_m2": 128, "asymmetry": 0.28, "Vzz_axis": "towards a neighbouring I", "isotope": "127I", "quadrupole_coupling_size_MHz": 2129, "highest_NQR_line_MHz": 629}, "I2": {"Vzz_1e21_V_per_m2": 73.5, "asymmetry": 0.42, "Vzz_axis": "towards a neighbouring I", "isotope": "127I", "quadrupole_coupling_size_MHz": 1222, "highest_NQR_line_MHz": 355}, "I3": {"Vzz_1e21_V_per_m2": 72.8, "asymmetry": 0.63, "Vzz_axis": "towards a neighbouring I", "isotope": "127I", "quadrupole_coupling_size_MHz": 1211, "highest_NQR_line_MHz": 341}, "I4": {"Vzz_1e21_V_per_m2": 150, "asymmetry": 0.01, "Vzz_axis": "towards a neighbouring I", "isotope": "127I", "quadrupole_coupling_size_MHz": 2493, "highest_NQR_line_MHz": 748}, "I5": {"Vzz_1e21_V_per_m2": 33.4, "asymmetry": 0.53, "Vzz_axis": "towards a neighbouring I", "isotope": "127I", "quadrupole_coupling_size_MHz": 555, "highest_NQR_line_MHz": 159}, "I6": {"Vzz_1e21_V_per_m2": -66.5, "asymmetry": 0.15, "Vzz_axis": "at 90° to its shortest bond (to I)", "isotope": "127I", "quadrupole_coupling_size_MHz": 1106, "highest_NQR_line_MHz": 330}, "I7": {"Vzz_1e21_V_per_m2": 127, "asymmetry": 0.28, "Vzz_axis": "towards a neighbouring I", "isotope": "127I", "quadrupole_coupling_size_MHz": 2114, "highest_NQR_line_MHz": 625}, "I8": {"Vzz_1e21_V_per_m2": 68.0, "asymmetry": 0.63, "Vzz_axis": "towards a neighbouring I", "isotope": "127I", "quadrupole_coupling_size_MHz": 1131, "highest_NQR_line_MHz": 318}}}, "structure": {"cell": {"a": 4.486, "b": 7.81, "c": 11.791, "alpha": 79.81, "beta": 71.98, "gamma": 85}, "sites": [["Ag", "1a", 0, 0, 0], ["Ag", "1a", 0.1752, 0.8215, 0.5138], ["I", "1a", 0.127, 0.6956, 0.8912], ["I", "1a", 0.5178, -0.1193, 0.6655], ["I", "1a", 0.2597, 0.4726, 0.4743], ["I", "1a", 0.8764, 0.3377, 0.7101], ["I", "1a", 0.495, 0.2117, 0.9671], ["I", "1a", 0.7302, 0.5283, 0.1366], ["I", "1a", 0.8772, 0.8184, 0.2445], ["I", "1a", 1.0293, 1.097, 0.35]], "relaxed_in": "r²SCAN+rVV10", "starting_structure": "a calculated one from the Alexandria database"}, "ground_state": {"method": "r²SCAN+rVV10", "program": "dft", "energy_above_hull_meV_per_atom": 16, "magnetic_order": "none"}, "notes_on_the_results": {"notes": ["By Löwdin's projections, I1's p orbital along the axis of Vzz holds 1.12 electrons, and the two across it 1.92 each on average; I4's p orbital along the axis of Vzz holds 1.04 electrons, and the two across it 1.98 each on average; I7's p orbital along the axis of Vzz holds 1.13 electrons, and the two across it 1.93 each on average. These counts move charge from anions to cations, so they compare only between sites with like neighbours, and to about 0.03 electron. In our tests such counts followed large changes of a gradient, but not always those of about 10%.", "The remaining notes are on the crystal's structure and ground state.", "The crystal's relaxation moved far from the starting structure."]}, "run_times": {"this_property": ["r²SCAN+rVV10 single point with electric field gradients (10 atoms, 108 k-points): 41 s on 16 vCPUs (Intel Xeon).", "r²SCAN+rVV10 single point (10 atoms, 108 k-points): 34 s on 16 vCPUs (AMD EPYC).", "Together these used 20 vCPU-minutes."]}}